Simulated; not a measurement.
{"material": "Al0.67Sc0.33N with Hf on 8.33% of the cation sites and C on 8.33% of the anion sites, stress-free", "wanted": "its permittivity, stiffness and piezoelectric constants", "series": ["Wurtzites with 4 Hf on cation sites and 4 C on anion sites, in a cell of 48 formula units, stress-free: the host changes", "Al0.67Sc0.33N with 4 X on cation sites and 4 C on anion sites, in a cell of 48 formula units, stress-free: the element X changes", "Al0.67Sc0.33N with n Hf on cation sites and n C on anion sites, in a cell of 48 formula units, stress-free: the number n changes"], "method": "Plane-wave PAW DFT in our DFT code, at 0 K, in a neutral periodic cell of 48 formula units, Al28Sc16Hf4C4N44, with a smooth cutoff centred at 570 eV (510 in HSE06). Structures were searched with the learned potential PET-MAD, and relaxed on the forces of r²SCAN+rVV10. The cations are in one fixed quasi-random arrangement. Vacancies and guest anions are on the lowest sites that a search of the stress-free phase found. The cell's a and c are relaxed, and it keeps its hexagonal shape. Values in r²SCAN, PBEsol, LDA and HSE06 are each relaxed again in that functional, on its own lattice. Gaps are between the last filled and the first empty level on four k-points that include Γ, after a search for lower electronic states. Optical permittivities and Born charges are by perturbation theory, on k-points that our DFT code refines. The ions' harmonic response, the stiffness and the Berry phases are by finite differences on the k-point (¼, ¼, ¼), and in HSE06 on those four points.", "definitions": "Permittivities are relative and at fixed strain, stiffnesses are at fixed field, and piezoelectric constants are the proper ones. All are those of one domain, with no part from moving walls, hopping defects or a change of phase. Axis 3 is c, from a cation to the anion that it bonds along c, and the tensors are averaged about it. d33f = e33/C33 and e31f = e31 − e33·C13/C33 are a clamped film's, kt² = e33²/(e33² + ε₀·ε33·C33), and the sound speed is the longitudinal one at open circuit. The effective polar frequency is that at which one vibration with all the Born charges' strength would give the ions' part of the permittivity. The shifts are means along axis 3, for a field or a strain along it, and linearity is tested only there. Coordinations are Hoppe's effective ones.", "known_errors": ["Mean errors of r²SCAN+rVV10 against measurements at room temperature, with marks that were set beforehand: undoped wurtzites' stiffness, 5% on 15 values (mark 10%); undoped wurtzites' piezoelectric constants, 17% on 6 values (mark 20%); undoped wurtzites' static permittivity, 8% on 5 values (mark 15%); AlScN's stiffness, 5% on 14 values (mark 10%) and 8% on 6 changes with doping (mark 50%); AlScN's piezoelectric constants e, 10% on 11 values (mark 20%) and 22% on 2 changes with doping (mark 50%); AlScN's piezoelectric constants d, 13% on 7 values (mark 30%); d33 in wurtzite alloys other than AlScN, 57% on 4 values (mark 30%), which misses; their gain in d33, 37% on 6 changes with doping (mark 50%); AlN alloys' coupling, 36% on 7 values (mark 30%) and 65% on 2 changes with doping (mark 50%), which misses; AlN alloys' sound speed, 6% on 5 values (mark 7%) and 20% on 3 changes with doping (mark 50%); AlN alloys' static permittivity, 19% on 8 values (mark 20%); wurtzites' optical permittivity, 12% on 11 values (mark 10%) and 37% on 5 changes with doping (mark 50%), which misses.", "For AlN and its alloys alone, the sizes were off by these amounts: static permittivity −35 to +15% (9 values); constants e −13 to +24% (14 values); constants d −22 to +28% (9 values); coupling −4 to +94% (7 values); stiffness −16 to +14% (19 values); optical permittivity −6 to −3% (3 values).", "Most alloys' measured values are films' or resonators', and laboratories differ by up to about half, so that error may not all be the method's. Strained films, GaN's piezoelectric constants and hosts other than AlN, GaN and ZnO weren't checked against measurements.", "Against denser k-meshes, in three alloys, the semilocal permittivities, stiffnesses and e33 moved by 0.2% at most, and the shears' e by under 2%.", "In 8 polar cells VASP, along our DFT code's patterns of shifts, differed on average by 12.6% in the ions' part of ε33, 1.2% in e33 and 0.3% in C33.", "In 12 nitride alloys, the standard deviation between two or three quasi-random arrangements was 0 to 8% in e33, 1 to 12% in d33f and 0 to 5% in ε33."], "phases": {"wurtzite": {"static_permittivity_33": {"r²SCAN+rVV10": 16.46, "r²SCAN": 16.39, "PBEsol": 18.17, "LDA": 18.16, "HSE06": 16.28}, "static_permittivity_11": {"r²SCAN+rVV10": 10.27, "r²SCAN": 10.3, "PBEsol": 10.93, "LDA": 10.77, "HSE06": 10.01}, "optical_permittivity_33": {"r²SCAN+rVV10": 5.96, "r²SCAN": 5.93, "PBEsol": 6.62, "LDA": 6.6, "HSE06": 5.59}, "optical_permittivity_11": {"r²SCAN+rVV10": 5.5, "r²SCAN": 5.47, "PBEsol": 6.02, "LDA": 6.01, "HSE06": 5.19}, "e33_C_per_m2": {"r²SCAN+rVV10": 3.04, "r²SCAN": 2.92, "PBEsol": 3.36, "LDA": 3.56, "HSE06": 3.07}, "e31_C_per_m2": {"r²SCAN+rVV10": -0.79, "r²SCAN": -0.75, "PBEsol": -0.84, "LDA": -0.9, "HSE06": -0.77}, "e15_C_per_m2": {"r²SCAN+rVV10": -0.18, "r²SCAN": -0.17, "PBEsol": -0.17, "LDA": -0.18, "HSE06": -0.17}, "d33_pm_per_V": {"r²SCAN+rVV10": 34.0, "r²SCAN": 30.9, "PBEsol": 50.6, "LDA": 55.7, "HSE06": 34.7}, "d31_pm_per_V": {"r²SCAN+rVV10": -11.7, "r²SCAN": -10.7, "PBEsol": -17.2, "LDA": -18.8, "HSE06": -11.9}, "d15_pm_per_V": {"r²SCAN+rVV10": -1.6, "r²SCAN": -1.5, "PBEsol": -1.7, "LDA": -1.6, "HSE06": -1.5}, "d33f_pm_per_V": {"r²SCAN+rVV10": 16.69, "r²SCAN": 15.75, "PBEsol": 21.41, "LDA": 22.24, "HSE06": 17.05}, "e31f_C_per_m2": {"r²SCAN+rVV10": -3.03, "r²SCAN": -2.82, "PBEsol": -3.7, "LDA": -4.06, "HSE06": -3.05}, "thickness_coupling_kt2_percent": {"r²SCAN+rVV10": 25.8, "r²SCAN": 24.1, "PBEsol": 30.9, "LDA": 33.0, "HSE06": 26.6}, "C33_GPa": {"r²SCAN+rVV10": 182, "r²SCAN": 185, "PBEsol": 157, "LDA": 160, "HSE06": 180}, "C11_GPa": {"r²SCAN+rVV10": 297, "r²SCAN": 296, "PBEsol": 283, "LDA": 298, "HSE06": 299}, "C12_GPa": {"r²SCAN+rVV10": 159, "r²SCAN": 154, "PBEsol": 159, "LDA": 171, "HSE06": 157}, "C13_GPa": {"r²SCAN+rVV10": 134, "r²SCAN": 131, "PBEsol": 133, "LDA": 142, "HSE06": 134}, "C44_GPa": {"r²SCAN+rVV10": 110, "r²SCAN": 108, "PBEsol": 106, "LDA": 112, "HSE06": 112}, "sound_speed_along_c_km_per_s": {"r²SCAN+rVV10": 7.69, "r²SCAN": 7.69, "PBEsol": 7.38, "LDA": 7.47, "HSE06": 7.69}, "gap_eV": {"r²SCAN+rVV10": 2.46, "r²SCAN": 2.52, "PBEsol": 1.99, "LDA": 1.86, "HSE06": 3.24}, "lattice_constants_A": {"r²SCAN+rVV10": [3.339, 4.925], "r²SCAN": [3.34, 4.948], "PBEsol": [3.35, 4.876], "LDA": [3.329, 4.811], "HSE06": [3.342, 4.925]}, "what_explains_them_in_r²SCAN+rVV10": {"c_over_a": 1.475, "mean_u": 0.4084, "least_and_most_buckling_of_a_column_A": [0.25, 0.59], "volume_per_cation_site_A3": 23.78, "density_g_per_cm3": 4.151, "by_element": {"Al": {"coordination": 4.0, "bond_A": 1.923, "bader_charge_e": 2.48, "born_charge_11_33_e": [2.68, 2.72], "shift_against_N_pm_per_MV_per_cm": 0.31, "shift_against_N_pm_per_percent_of_strain": 1.36}, "Sc": {"coordination": 4.1, "bond_A": 2.1, "bader_charge_e": 1.88, "born_charge_11_33_e": [3.04, 3.46], "shift_against_N_pm_per_MV_per_cm": 0.55, "shift_against_N_pm_per_percent_of_strain": 2.21}, "Hf": {"coordination": 4.2, "bond_A": 2.079, "bader_charge_e": 2.25, "born_charge_11_33_e": [3.38, 4.3], "shift_against_N_pm_per_MV_per_cm": 0.55, "shift_against_N_pm_per_percent_of_strain": 2.35}, "N": {"coordination": 3.8, "bond_A": 1.97, "bader_charge_e": -2.23, "born_charge_11_33_e": [-2.87, -3.03]}, "C": {"coordination": 4.1, "bond_A": 2.052, "bader_charge_e": -2.65, "born_charge_11_33_e": [-2.7, -3.83], "shift_against_N_pm_per_MV_per_cm": -0.11, "shift_against_N_pm_per_percent_of_strain": 0.72}}, "largest_shear_stress_that_the_held_shape_leaves_GPa": 0.5, "vacancies'_and_guest_anions'_sites": [{"what": "C", "bonded_sites": ["Al", "Al", "Hf", "Sc"], "nearest_dopant_A": 1.9}, {"what": "C", "bonded_sites": ["Al", "Al", "Hf", "Hf"], "nearest_dopant_A": 2.0}, {"what": "C", "bonded_sites": ["Al", "Al", "Al", "Sc"], "nearest_dopant_A": 5.1}, {"what": "C", "bonded_sites": ["Al", "Al", "Al", "Sc"], "nearest_dopant_A": 3.0}], "effective_polar_frequency_11_33_per_cm": [600, 438], "ions'_part_of_the_permittivity_33": {"linear": 10.5, "between fields of ±1 MV/cm": 10.48}, "with_the_ions_clamped": {"e33_C_per_m2": -0.46, "C33_GPa": 349}, "ions'_part_of_e33_C_per_m2": {"linear": 3.5, "between strains of ±0.5%": 3.51}}}}, "changes": {"from": "AlN with Sc on 33.3% of the cation sites, stress-free", "the wurtzite phase's static permittivity along c": {"r²SCAN+rVV10": 3.53, "r²SCAN": 3.5, "PBEsol": 4.26, "LDA": 4.4, "HSE06": 3.5, "methods_agree_on_the_sign": "yes"}, "the wurtzite phase's e33, in C/m²": {"r²SCAN+rVV10": 0.52, "r²SCAN": 0.51, "PBEsol": 0.67, "LDA": 0.71, "HSE06": 0.54, "methods_agree_on_the_sign": "yes"}, "the wurtzite phase's d33 with its plane clamped, in pm/V": {"r²SCAN+rVV10": 4.63, "r²SCAN": 4.43, "PBEsol": 6.89, "LDA": 6.95, "HSE06": 4.88, "methods_agree_on_the_sign": "yes"}, "the wurtzite phase's thickness coupling kt², in %": {"r²SCAN+rVV10": 4.8, "r²SCAN": 4.8, "PBEsol": 6.9, "LDA": 6.6, "HSE06": 5.2, "methods_agree_on_the_sign": "yes"}, "the wurtzite phase's C33, in GPa": {"r²SCAN+rVV10": -27, "r²SCAN": -28, "PBEsol": -28, "LDA": -27, "HSE06": -28, "methods_agree_on_the_sign": "yes"}}, "r²SCAN+rVV10_structure_of_the_wurtzite_phase": {"cell_A": [[10.017, 0.0, 0.0], [0.0, 11.567, 0.0], [0.0, 0.0, 9.851]], "fractional_positions": {"Al": "0.9985 0.0079 0.0062; 0.1645 0.2384 0.0069; 0.9976 0.1567 0.2541; 0.9946 0.0026 0.5058; 0.1529 0.2488 0.4974; 0.9960 0.1569 0.7564; 0.1582 0.9264 0.2566; 0.9978 0.4989 0.5098; 0.9951 0.6769 0.7615; 0.1610 0.9235 0.7540; 0.3335 0.1678 0.2655; 0.5078 0.4081 0.2663; 0.5112 0.2455 0.5010; 0.3401 0.5006 0.0169; 0.5017 0.7554 0.0028; 0.5119 0.9213 0.2601; 0.5129 0.7553 0.5085; 0.5021 0.9145 0.7481; 0.8346 0.2382 0.0038; 0.6676 0.1600 0.2583; 0.6719 0.9969 0.5082; 0.8327 0.2341 0.5038; 0.6717 0.1574 0.7522; 0.8329 0.9266 0.2621; 0.6704 0.5062 0.5092; 0.8302 0.7542 0.5134; 0.6699 0.6790 0.7520; 0.8377 0.9256 0.7492", "Sc": "0.1648 0.4065 0.2283; 0.9928 0.4970 0.9813; 0.1672 0.7591 0.9887; 0.1602 0.7560 0.5059; 0.3314 0.0002 0.0050; 0.4942 0.2500 0.9991; 0.3361 0.9955 0.4738; 0.3310 0.1579 0.7273; 0.5013 0.4142 0.7293; 0.3417 0.6799 0.2423; 0.3322 0.4998 0.4750; 0.3404 0.6711 0.7479; 0.6662 0.0015 0.9958; 0.8290 0.4037 0.2594; 0.8286 0.7678 0.9897; 0.6663 0.6700 0.2521", "Hf": "0.1733 0.4095 0.7537; 0.9925 0.6714 0.2459; 0.8314 0.4058 0.7209; 0.6626 0.4992 0.9884", "N": "0.9941 0.9992 0.1997; 0.1634 0.2278 0.2027; 0.9953 0.1605 0.4459; 0.1503 0.4110 0.4523; 0.0001 0.0004 0.6968; 0.1446 0.2405 0.6900; 0.9993 0.1662 0.9501; 0.9892 0.5014 0.1959; 0.1605 0.7637 0.2081; 0.9835 0.6629 0.4565; 0.1451 0.9230 0.4485; 0.1553 0.7599 0.7235; 0.9933 0.6739 0.9584; 0.1515 0.9313 0.9458; 0.5026 0.2484 0.2170; 0.3324 0.1843 0.4647; 0.5179 0.4109 0.4633; 0.3329 0.9808 0.6981; 0.5184 0.2384 0.6951; 0.3225 0.1684 0.9405; 0.4896 0.4232 0.9438; 0.3522 0.4956 0.2219; 0.5106 0.7678 0.1931; 0.3472 0.6835 0.4597; 0.5247 0.9095 0.4526; 0.3325 0.5020 0.6866; 0.5166 0.7572 0.6986; 0.3477 0.6620 0.9706; 0.4984 0.9062 0.9390; 0.6715 0.0018 0.2087; 0.8330 0.2299 0.1974; 0.6684 0.1575 0.4512; 0.6677 0.9970 0.7040; 0.8346 0.2227 0.6969; 0.6728 0.1717 0.9436; 0.8221 0.3951 0.9437; 0.6557 0.4921 0.1978; 0.8304 0.7701 0.2028; 0.6712 0.6682 0.4642; 0.8346 0.9170 0.4575; 0.6687 0.5189 0.7112; 0.8340 0.7598 0.7108; 0.6569 0.6742 0.9480; 0.8460 0.9360 0.9385", "C": "0.1806 0.4089 0.9733; 0.0026 0.5108 0.7213; 0.3377 0.0001 0.2301; 0.8301 0.4083 0.4825"}}, "run_times": ["one phase's search with PET-MAD, and its r²SCAN+rVV10 relaxations in our DFT code, 2 runs (96 atoms): 757 to 3,024 s each on 8 vCPUs (AMD EPYC, Intel Xeon).", "r²SCAN+rVV10 relaxations and responses to fields and strains, for 1 phase, in our DFT code (96 atoms): 1,130 s on 16 vCPUs (Intel Xeon 6975P-C).", "the phases relaxed again in r²SCAN, in our DFT code, with steps from PET-MAD (96 atoms): 120 s on 8 vCPUs (Intel Xeon).", "r²SCAN relaxations and responses to fields and strains, for 1 phase, in our DFT code (96 atoms): 1,215 s on 16 vCPUs (AMD EPYC 9755).", "the phases relaxed again in PBEsol, in our DFT code, with steps from PET-MAD (96 atoms): 51 s on 8 vCPUs (Intel Xeon).", "PBEsol relaxations and responses to fields and strains, for 1 phase, in our DFT code (96 atoms): 378 s on 16 vCPUs (AMD EPYC).", "the phases relaxed again in LDA, in our DFT code, with steps from PET-MAD (96 atoms): 75 s on 8 vCPUs (AMD EPYC).", "LDA relaxations and responses to fields and strains, for 1 phase, in our DFT code (96 atoms): 1,282 s on 16 vCPUs (Intel Xeon).", "HSE06 relaxations and responses to fields and strains, for 1 phase, in our DFT code (96 atoms): 177 s on one H100."]}